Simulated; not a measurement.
{"formula": "Zn2Ge2AsP3", "space_group": "C2", "property": "band gap under pressure", "method": {"name": "r²SCAN, from cells of slightly less and more volume with the shape and atoms relaxed, at 0 K", "program": "dft", "known_error": "In our tests of r²SCAN on nine mostly stiff crystals without moments, the gap's dE/d ln V was on average 1.0 eV from the measured one and its dE/dP 7 meV per GPa, though a soft crystal's error per GPa can be many times that."}, "notes": ["The remaining notes are on the crystal's structure and ground state.", "The gap in r²SCAN is typically 20 to 30% too narrow, by our tests."], "caution": "Some of these results are doubtful; see the notes after them.", "structure": {"cell": {"a": 12.141, "b": 5.493, "c": 5.511, "beta": 116.75}, "sites": [["Zn", "4c", 0.1291, 0, 0.87], ["Ge", "4c", 0.1264, 0.5134, 0.3812], ["As", "2a", 0, 0.2565, 0], ["P", "2b", 0, 0.7553, 0.5], ["P", "4c", 0.2501, 0.2593, 0.7442]], "relaxed_in": "r²SCAN", "starting_structure": "a calculated one from the Open Quantum Materials Database"}, "values": {"gap_slope_with_pressure_meV_per_GPa": null, "gap_slope_with_log_volume_eV": null, "least_direct_gap_slope_with_log_volume_eV": null, "hydrostatic_bulk_modulus_GPa": 80.6}, "ground_state": {"method": "r²SCAN", "program": "dft", "energy_above_hull_meV_per_atom": 4, "band_gap_eV": 1.34, "magnetic_order": "none"}, "notes_on_the_results": {"notes": ["With 2% less and more volume (steps of 0.02 in ln V), and the shape and atoms relaxed, the pressure changes by +1.68 and −1.54 GPa, which is a bulk modulus of 80.6 GPa. Each 1% of volume changes a by 0.33%, b by 0.33% and c by 0.34%, and the angles too.", "The r²SCAN gap changes by −4 meV when squeezed and by −49 meV when stretched. Those make no single slope. The squeezed side alone gives a dE/d ln V of 0.18 eV and the stretched side −2.47, and neither counts as a result.", "The least direct gap changes by +3 meV when squeezed and by −128 meV when stretched. Those make no single slope. The squeezed side alone gives a dE/d ln V of −0.16 eV and the stretched side −6.42, and neither counts as a result."]}, "run_times": {"this_property": ["r²SCAN relaxation in a fixed cell, 7 runs (8 atoms, 245 k-points): from 16 s (2 steps) to 37 s (4 steps) on 16 vCPUs (AMD EPYC), summing to 2.8 min.", "r²SCAN single point with band energies, 3 runs (8 atoms, 60 k-points): from 9 s to 12 s (both of those: bands at 43 k-points) on 4 vCPUs (AMD EPYC), summing to 31 s.", "Together these used 47 vCPU-minutes."]}}